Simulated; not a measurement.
{"formula": "ZrBr2Cl2", "space_group": "P2/c", "property": "relaxed structure and formation energy", "method": {"name": "r²SCAN+rVV10", "program": "dft", "known_error": "On crystals of molecules or chains in our tests, it missed measured formation enthalpies by 0.07 eV per atom and volumes by 3% on average. Its competing phases and elements may have used any of our builds. Put on one zero, their energies agreed within 0.13 meV per atom in nine of ten, but about one magnetic run in fifty ended in another state."}, "notes": ["The hull is built from a list of measured and predicted phases of these elements, in the same method. Most of those were relaxed by a learned potential and then loosely by DFT, which in a few left the potential's cell as it was.", "In our tests the cohesive energies of 22 transition metals missed by 0.4 eV per atom on average, and a compound carries its elements' errors in proportion.", "The formation energy is relative to ω-Zr (lower in r²SCAN+rVV10 than its usual form), solid Br₂ and Cl₂ molecules.", "Our list of phases has no other structure of this formula, so none was compared.", "The gap of a halide in r²SCAN+rVV10 is typically 25 to 35% too narrow, by our tests."], "structure": {"cell": {"a": 6.32, "b": 7.918, "c": 6.214, "beta": 104.38}, "sites": [["Zr", "2e", 0, 0.1555, 0.25], ["Br", "4g", 0.2635, 0.3573, 0.4759], ["Cl", "4g", 0.2255, 0.0998, 0.9794]], "relaxed_in": "r²SCAN+rVV10", "before_relaxation": {"source": "a calculated one, made by putting other elements into a structure from the Materials Project or the Crystallography Open Database and relaxing it with the learned potential PET-OMat", "space_group": "P2/c", "cell": {"a": 7.24, "b": 8.78, "c": 6.372, "beta": 105.32}, "sites": [["Zr", "2e", 0, 0.1403, 0.25], ["Br", "4g", 0.2387, 0.3239, 0.4638], ["Cl", "4g", 0.1954, 0.0901, 0.9845]]}}, "values": {"formation_energy_eV_per_atom": -1.873, "energy_above_hull_meV_per_atom": 0, "cohesive_energy_eV_per_atom": 4.19, "band_gap_eV": 3.3, "gap_is_direct": false, "least_direct_gap_eV": 3.31, "density_g_per_cm3": 3.55, "volume_Å3_per_atom": 30.12, "magnetic_order": "none", "dimensions_of_bonding": 1, "is_polar": false, "nearest_neighbours_Å": {"Zr–Br": 2.48, "Zr–Cl": 2.5}, "neighbours": {"Zr": "2 Br at 2.48 Å and 4 Cl (2 at 2.50 and 2 at 2.67 Å) [ZrBr₂Cl₄ octahedron, angles 80 to 100°]", "Br": "1 Zr at 2.48 Å", "Cl": "2 Zr at 2.50 and 2.67 Å (100° apart)"}, "shortest_distances_of_other_pairs_Å": {"Zr–Zr": 3.96}, "lowest_mixture_of_other_formulas": [{"formula": "ZrBr4", "space_group": "P2/c", "share_of_atoms": 0.5, "formation_energy_eV_per_atom": -1.582, "structure_is_by_analogy": true}, {"formula": "ZrCl4", "space_group": "P2/c", "share_of_atoms": 0.5, "formation_energy_eV_per_atom": -2.161, "structure_is_from": "the Materials Project"}], "energy_above_that_mixture_meV_per_atom": -1}, "notes_on_the_results": {"notes": ["DFT reaches this structure both by itself and after a learned potential has taken the relaxation's first steps. No distortion of lower symmetry was looked for, except any that an order of spins or orbitals brings, so the crystal may be unstable against one.", "Through its 2 Br and 4 Cl, Zr shares edges with 2 Zr.", "The strongest bonds, judged by their lengths, form chains, and the shortest contact between those is Br–Br at 3.70 Å.", "No moments survive from a start with parallel spins.", "The band gap is indirect, from Γ to the zone-boundary point k = (0, 0.5, 0). The least direct gap lies at Γ. Here k is in the reciprocal axes of the conventional cell."]}, "run_times": {"relaxation_and_ground_state": ["r²SCAN+rVV10 single point, 2 runs (10 atoms, spin-polarised): 16 s (36 k-points) and 17 s (24 k-points) on 4 vCPUs (Intel Xeon).", "r²SCAN+rVV10 relaxation, 2 runs (10 atoms): 7 s (36 k-points, 8 steps) and 7 s (126 k-points, 2 steps) on 16 vCPUs.", "r²SCAN+rVV10 relaxation, 2 runs (10 atoms): 4 s (24 k-points, 2 steps) and 10 s (20 k-points, 7 steps) on 4 vCPUs (AMD EPYC).", "r²SCAN+rVV10 single point with band energies (10 atoms, 36 k-points, bands at 86 k-points): 12 s on 16 vCPUs (Intel Xeon).", "r²SCAN+rVV10 single point with band energies (10 atoms, 36 k-points, bands at 31 k-points): 15 s on 4 vCPUs (Intel Xeon).", "Together these used 11 vCPU-minutes."]}}